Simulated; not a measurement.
{"formula": "CdH2P2O7", "space_group": "C2/c", "property": "spin–orbit splittings at the band edges", "method": {"name": "r²SCAN with spin–orbit coupling", "program": "dft", "known_error": "In our tests on 11 semiconductors with no atom heavier than tellurium, r²SCAN's split-off energies were typically 5% under the measured ones (in Carrier and Wei, arXiv:cond-mat/0403409), while its gaps are usually too narrow, and its spin splittings have had only one test against measurement (Sakano et al., arXiv:1205.3005)."}, "notes": ["The bands, and so the gap, were made self-consistent with spin–orbit coupling, with no atom moved.", "The crystal has an inversion, which with time reversal keeps every level twofold, so no band's spins are split.", "The remaining notes are on the crystal's structure and ground state.", "The gap in r²SCAN is typically 20 to 30% too narrow, by our tests."], "structure": {"cell": {"a": 7.239, "b": 8.055, "c": 9.56, "beta": 100.89}, "sites": [["Cd", "4a", 0, 0, 0], ["H", "8f", 0.2083, 0.2922, 0.1481], ["P", "8f", 0.165, 0.3838, 0.6869], ["O", "4e", 0, 0.5261, 0.25], ["O", "8f", 0.0893, 0.2389, 0.599], ["O", "8f", 0.1885, 0.1732, 0.1767], ["O", "8f", 0.2453, 0.0224, 0.8823]], "relaxed_in": "r²SCAN", "starting_structure": "a guess, made by putting other elements into another crystal's structure, and relaxing or resizing it with learned potentials"}, "values": {"r²SCAN_gap_without_the_coupling_eV": 5.28, "r²SCAN_gap_with_the_coupling_eV": 5.28, "valence_top_at": "Γ", "conduction_bottom_at": "Γ", "valence_spin_splitting_meV": 0, "valence_spin_splitting_coefficient_α_eV_Å": 0, "conduction_spin_splitting_meV": 0, "conduction_spin_splitting_coefficient_α_eV_Å": 0}, "ground_state": {"method": "r²SCAN", "program": "dft", "energy_above_hull_meV_per_atom": 0, "magnetic_order": "none"}, "notes_on_the_results": {"notes": ["Without the coupling, neither edge is a threefold level that lies clear of the other bands, so no split-off energy is given."]}, "run_times": {"this_property": ["r²SCAN+SOC single point with band energies (24 atoms, 45 k-points, with a search for the band edges over many further k-points): 30 s on 16 vCPUs (Intel Xeon)."]}}